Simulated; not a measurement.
{"formula": "Fr2CuScCl6", "space_group": "Fm-3m", "property": "Bader charges", "method": {"name": "r²SCAN+rVV10, with Bader's analysis of the density", "program": "our DFT code", "known_error": "In our tests on over 100 crystals, our DFT code's and VASP's mean charges of an element differed by 0.01 e in the median, and by about 0.3 e at most, in perchlorates, where our DFT code's match a calculation with all the electrons."}, "notes": ["A Bader charge is not an oxidation state: in a salt it's usually smaller, and in an alloy it also counts how the atoms share the space.", "Our own script averages the atoms' charges, and gives any maximum of the density on a bond between two like atoms of a non-metal or metalloid to those atoms.", "The values leave out spin–orbit coupling.", "The remaining notes are on the crystal's structure and ground state.", "Nearly all the compounds of Fr from which the hull is built are copies of like elements' compounds, so a missing competing phase is likelier than usual.", "r²SCAN binds monovalent Cu in halides too weakly against divalent Cu and the metal, by 0.3 to 0.5 eV for each Cu atom in our tests against measurement. So it makes the real CuCl, CuBr and CuI unstable, and halides with less Cu too stable.", "r²SCAN+rVV10 puts Cu's and Ag's filled d levels too high, so such a compound's gap is typically 1 to 2 eV too narrow, and can close."], "structure": {"cell": {"a": 10.168}, "sites": [["Fr", "8c", 0.25, 0.25, 0.25], ["Cu", "4a", 0, 0, 0], ["Sc", "4b", 0.5, 0.5, 0.5], ["Cl", "24e", 0.2528, 0, 0]], "relaxed_in": "r²SCAN+rVV10", "starting_structure": "a guess, made by putting other elements into another crystal's structure, with its cell estimated from like compounds, by learned potentials and a fit to DFT's volumes"}, "values": {"mean_charges_e": {"Fr": 0.88, "Cu": 0.74, "Sc": 1.99, "Cl": -0.75}, "mean_basin_volumes_Å3": {"Fr": 36.7, "Cu": 12.8, "Sc": 9.8, "Cl": 27.8}}, "ground_state": {"method": "r²SCAN+rVV10", "program": "our DFT code", "energy_above_hull_meV_per_atom": 32, "magnetic_order": "none"}, "run_times": {"this_property": ["Our DFT code, r²SCAN+rVV10 single point with Bader charges (10 atoms, 6×6×6 k-mesh): 38 s on 4 vCPUs (Intel Xeon)."]}}